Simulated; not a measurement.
{"formula": "Hf2GeSb3", "space_group": "P-4m2", "property": "orbital make-up of the electronic states", "method": {"name": "r²SCAN, with Löwdin's projections of the states", "program": "our DFT code", "known_error": "In our tests on 61 crystals, our DFT code and VASP agreed within 0.05 eV on a centre and 1 point on a share nine times in ten, but another choice of orbitals often changes a share by 10 to 60% of itself, and typically moves a centre by 0.1 eV, or by 0.3 for an early metal's d and 0.7 for a metal's p."}, "notes": ["Our DFT code projects the states on free atoms' orbitals, made orthogonal by Löwdin's method, and our own script averages over energy, so counts and shares are approximate.", "A shell's centre is the mean energy of the middle 80% of its filled states, over all its element's atoms, and its marks are the means around their 10% and 90% points. Its count includes its share of the bonds, so a formally empty shell has one too.", "Energies are from the Fermi level, and states are counted down to −17 eV. A shell may have gaps between its marks, so its centre is a mean and needn't be a level. Weight in a distant band can pull a mark far out, and the centre too.", "Densities of states are of both spins, and are converged to about 5%, except beside narrow peaks and in dips. Those at the Fermi level are averaged over about 0.1 eV, so beside a steep edge they take in its tail.", "The rest of the states lies in shells that aren't named, such as most elements' outer s, or in no orbital, as between the atoms. Most metals' empty p shells aren't projected on, so their neighbours' counts and shares take in part of that weight.", "These states are calculated without spin–orbit coupling, which would split Hf 5d and Sb 5p."], "values": {"filled_shells": {"Hf 5d": {"electrons_per_atom": 3.2, "centre_eV": -2.6, "lower_mark_eV": -7.9, "upper_mark_eV": -0.7}, "Ge 4s": {"electrons_per_atom": 1.5, "centre_eV": -8.71, "lower_mark_eV": -12.4, "upper_mark_eV": -3.1}, "Ge 4p": {"electrons_per_atom": 2.8, "centre_eV": -3.75, "lower_mark_eV": null, "upper_mark_eV": -1.2}, "Sb 5s": {"electrons_per_atom": 1.5, "centre_eV": -9.6, "lower_mark_eV": -11.8, "upper_mark_eV": -5.4}, "Sb 5p": {"electrons_per_atom": 3.4, "centre_eV": -3.2, "lower_mark_eV": -7.0, "upper_mark_eV": -1.1}}, "states_at_the_fermi_level_per_eV_per_atom": 0.32, "mean_states_per_eV_per_atom_in_ranges_from_the_fermi_level": {"−1.5 to 0 eV": 0.49, "−0.3 to 0 eV": 0.29, "0 to 0.3 eV": 0.39, "0 to 1.5 eV": 0.27}, "shares_at_the_fermi_level_percent": {"Hf 5d": 44, "Sb 5p": 36, "Ge 4p": 9, "Sb 5s": 4, "Ge 4s": 2, "the rest": 5}, "states_at_the_fermi_level_per_eV_per_atom_of_its_element": {"Hf 5d": 0.42, "Ge 4s": 0.046, "Ge 4p": 0.17, "Sb 5s": 0.025, "Sb 5p": 0.23}}, "structure": {"cell": {"a": 3.943, "c": 8.6}, "sites": [["Hf", "2g", 0, 0.5, 0.2576], ["Ge", "1a", 0, 0, 0], ["Sb", "1b", 0.5, 0.5, 0], ["Sb", "2g", 0, 0.5, 0.6143]], "relaxed_in": "r²SCAN", "starting_structure": "a calculated one, made by putting other elements into a structure from the Materials Project or the Crystallography Open Database and relaxing it with the learned potential PET-OMat"}, "ground_state": {"method": "r²SCAN", "program": "our DFT code", "energy_above_hull_meV_per_atom": 4, "magnetic_order": "none"}, "notes_on_the_results": {"notes": ["Part of Ge 4p lies far down, among the s bands, which pull its lower mark down to −9.4 eV, so that isn't given as a value.", "Within 1.5 eV of the Fermi level the density of states, per eV and atom and averaged over about 0.1 eV, is highest (0.96) at the lower end of that range. Within 1.5 eV of the Fermi level it is lowest (0.21) at +0.50 eV."]}, "run_times": {"this_property": ["Our DFT code, r²SCAN single point with density of states (6 atoms, 324 k-points, 2,312-point k-mesh for the density of states): 66 s on 4 vCPUs (AMD EPYC)."]}}